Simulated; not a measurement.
{"formula": "HgZnSe2", "space_group": "I-42d", "property": "point defect", "of": {"defect": "Se vacancy"}, "method": {"name": "HSE06 supercell at one k-point, with the atoms held where r²SCAN+rVV10 left them after a search in PBEsol, and corrected for its size", "program": "VASP 6.6.1, with our DFT code for the band gap and the permittivities, and pydefect 0.10.1 for the correction", "known_error": "Seven anion vacancies' levels were 0.5 eV from measured ones on average."}, "caution": "Some of these results are doubtful; see the notes after them.", "values": {"host_band_gap_eV": 1.0, "stable_charges": [2, 0], "transition_levels": [{"charges": "+2/0", "above_valence_band_eV": 0.75, "below_conduction_band_eV": 0.25}]}, "structure": {"cell": {"a": 5.914, "c": 11.631}, "sites": [["Hg", "4a", 0, 0, 0], ["Zn", "4b", 0, 0, 0.5], ["Se", "8d", 0.2815, 0.25, 0.125]], "relaxed_in": "r²SCAN+rVV10", "starting_structure": "a calculated one from the Alexandria database"}, "ground_state": {"method": "r²SCAN+rVV10", "program": "our DFT code", "energy_above_hull_meV_per_atom": 17, "magnetic_order": "none"}, "notes_on_the_results": {"notes": ["Charges from +2 to −2 were calculated, in a supercell of 48 atoms whose images lie 11.0 Å apart. There, at one mean-value k-point, away from Γ, VASP relaxed 14 defect structures with PBEsol, and then, with r²SCAN+rVV10, the best at each charge that the defect held. A relaxation stops, often at its first step in the second functional, once it is predicted to gain under 4 meV more in the first or 8 meV in the second, and that gain is counted. One that runs out of steps may have up to 50 meV left. The size correction (after Kumagai and Oba) uses a static permittivity of 14.5 to 17.3 by axis, from our DFT code's perturbation theory with r²SCAN. That functional gives this crystal a direct gap of only 0.48 eV, so the permittivity is a rough one, from a coarse k-mesh that avoids the points of high symmetry.", "VASP then ran HSE06 on three of the defect's structures and on the perfect cell, with the atoms held. Those are the states that were stable in r²SCAN or might become so, and the hybrid hasn't tested any other charge. The valence-band top is the perfect cell's highest level, moved by r²SCAN's step from its k-point to the true top, and the gap of 1.0 eV is HSE06's by our DFT code. These values leave out spin–orbit coupling, which narrows the ground state's gap by 0.08 eV.", "As the Fermi level rises through the gap, the defect's charge goes from +2 to 0. (+2/0) lies 0.75 eV above the valence-band top and 0.25 eV below the conduction-band bottom. It takes more than one electron at once (negative U), and there the charge +1 lies 0.24 eV higher by a hydrogen-like estimate. No negative state was found to be stable in the gap.", "Counting from the valence-band top, the study from r²SCAN+rVV10's energies, in the same gap, has (+2/0) at 0.50 eV.", "At a charge of +2, its 2 nearest Zn (at first 2.44 Å away) move about 0.6 Å outwards, and its 2 nearest Hg (at first 2.66 Å away) move about 0.6 Å outwards. At a charge of 0, its 2 nearest Zn (at first 2.44 Å away) move about 0.5 Å outwards, and its 2 nearest Hg (at first 2.66 Å away) move about 0.85 Å inwards.", "The remaining notes are on the crystal's structure and ground state.", "Only estimates put some other structures of this formula higher, so one may still be lower. They rest partly on a stored DFT result in our DFT code's r²SCAN, shifted by a fit to the scale of our DFT code's r²SCAN+rVV10, and partly on a structure that a learned potential relaxed, and DFT didn't.", "In r²SCAN+rVV10, a gap as narrow as this crystal's is often half the real one, or less."]}, "run_times": {"this_property": ["Our DFT code, r²SCAN single point, 2 runs (8 atoms): 8 s (75 k-points) and 15 s (200 k-points) on 4 vCPUs (AMD EPYC).", "Our DFT code, r²SCAN single point with band energies, 2 runs (8 atoms, 147 k-points): 8 s (bands at 3 k-points) and 23 s (bands at 70 k-points) on 4 vCPUs (AMD EPYC).", "Our DFT code, HSE06 single point (8 atoms, 75 k-points): 44 s on 16 vCPUs (Intel Xeon).", "Our DFT code, r²SCAN single point with band energies (8 atoms, 5×5×5 k-mesh, bands at 4 k-points): 14 s on 4 vCPUs (Intel Xeon).", "Our DFT code, r²SCAN DFPT permittivity and Born charges with their ground state (8 atoms, 75 k-points): 23 min on 4 vCPUs (Intel Xeon).", "Our DFT code, r²SCAN DFPT Γ-point phonons with their ground state (8 atoms, 75 k-points): 12 min on 16 vCPUs (Intel Xeon).", "pydefect, finite-size charge corrections, 16 runs: 2 to 5 s each on 4 vCPUs, summing to 37 s.", "Its runs, timed or not, include those on the perfect crystal, and the semilocal search for the defect's structures."]}}